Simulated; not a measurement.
{"step": "NH3* + I* → NH2* + HI*", "face": "TiN(100)", "about": "Part of a network of reactions for the thermal atomic layer deposition of TiN on itself. The slab was cut from the crystal at rev-vdW-DF2's lattice (a = 4.230 Å), and is 6.4 Å thick, with its lowest 50% of atoms held and N and Ti outermost. In rev-vdW-DF2 it had the lowest surface energy of 6 endings with the film's own formula, of 6 low-index faces that aren't polar, each in its smallest cell. In rev-vdW-DF2's tests of this slab with Cl, CO and an adatom, a finer k-mesh than the energies' moved an energy of adsorption by up to 0.03 eV (1.4%), a wider cell (where the site was the same) by 0.010 eV (0.5%), and more held layers by 0.12 eV (6.2%), where the percentages are of those energies' mean size. Its low work function can bring the program's warning of density in the vacuum, but 7.5 Å more vacuum moved the energies of NH₃, NH₂ and Br by under 0.001 eV (0.1% of their binding). Vibrations are taken on a rigid slab, so by the reduced mass the stretch of a bond to one of its N, other than H's, can be a quarter or more too low.", "method": "Plane-wave PAW DFT in our DFT code. rev-vdW-DF2 made the structures and vibrations, from starts that learned potentials proposed, and r²SCAN+rVV10, optB88-vdW and RPBE are single points on those structures. optB88-vdW is close kin to rev-vdW-DF2, so their agreement shows little, and RPBE has no dispersion, so it binds large fragments too weakly. A star marks what is adsorbed. Each fragment is alone in its cell on a clean face, where a film that grows is crowded and rough. Energies are electronic, with no zero-point energy unless they say so. The slab is Ti48N48, with its lowest 48 atoms held, in a cell of 1.07 nm² by 25 Å, with a dipole correction. Its k-mesh is 2×2 shifted for structures and 3×3 for energies, which are extrapolated from a Gaussian smearing of 0.2 eV. Each energy had a search for lower electronic states. rev-vdW-DF2's also tested for a magnet, and the other methods have spin only where it found one. Wavenumbers are with the slab held still, so by the reduced mass the stretch of a bond to one of its atoms is too low, by up to about half where that atom is much the lighter. Reactants and products are each at their lowest found, and apart, from runs that aren't among those timed here. Atoms count as bonded within 1.22 times the sum of their covalent radii plus 0.1 Å, and hollows of different stacking aren't told apart.", "search": "The learned potential PET-MAD began 36 scans and 80 guesses with the bonds half made, and refined the lowest, which it also tried at 24 other places. Another learned potential climbed from 32 copies of the lowest tops. DFT tried 2 of the lowest paths, and a lower one may exist. Moves between sites and conformers are taken to be faster than the step. One calculator jumped between all these structures, which is the likely cause of any warning on its trajectory's energy.", "known_errors": ["Against 15 barriers of small molecules on Ru, Rh, Ir and NiAl, derived from measurements (three are those of functionals that match molecular beams, one of them RPBE), the mean absolute error was 0.41 eV (46% of the mean size) in rev-vdW-DF2, 0.50 (55%) in r²SCAN+rVV10, 0.35 (39%) in optB88-vdW and 0.16 (18%) in RPBE. On average rev-vdW-DF2 put the 7 from the gas 0.56 eV (77%) too low, the 5 splittings on the surface 0.29 eV (31%) too low and the 3 recombinations 0.28 eV (22%) too high. In rev-vdW-DF2, 29 differences between them of over 0.2 eV (0.87 on average) were 58% off, and 86% had the right sign. So rev-vdW-DF2 missed our pass mark (0.2 eV and 25%, with differences under 50% off and 85% right in sign). RPBE met it. Trends between faces are barely tested. No measured case had a halogen, a precursor or a large ligand, or was on Mo or a silicide.", "A random 162 steps were searched again on PET-MAD alone, about three times as hard and from another seed. In rev-vdW-DF2 its top was over 0.1 eV lower (about 14% of a typical barrier) in 24, and that much higher in 11. Only 10 of the lower ones were converged saddles that lead to the products, and those were at most 0.5 eV lower.", "As a test of the program alone, VASP made r²SCAN+rVV10 single points on the same structures for 1099 steps of smaller fragments without spin. Its barriers differed from our DFT code's by a mean 0.004 eV (0.6% of their mean size), and by at most 0.03."], "outcome": "The top is a saddle that was converged on DFT's forces, with a negative curvature along its mode. DFT relaxations from its two sides gave the structures before and after it. Those could stop at 0.05 eV/Å, so either may be a shelf and no true minimum.", "top_above_the_reactants_eV": {"rev-vdW-DF2": 2.01, "r²SCAN+rVV10": 2.16, "optB88-vdW": 1.99, "RPBE": 2.04, "range": "0.17 eV, 8% of their mean size (0.17 eV without RPBE)"}, "reaction_energy_eV": {"rev-vdW-DF2": 2.01, "r²SCAN+rVV10": 2.17, "optB88-vdW": 1.99, "RPBE": 1.97, "range": "0.20 eV, 10% of their mean size (0.18 eV without RPBE)", "signs": "agree"}, "rates": {"about": "By transition-state theory, at kT/h over the highest in free energy of the top and the two sides, with no tunnelling, diffusion or count of equivalent paths. Where two fragments meet, a constant is per site, and is to be multiplied by both coverages. The adsorbate's atoms vibrate harmonically on a rigid slab, with imaginary modes and those under 50 cm⁻¹ raised to that, which understates the entropy of what is loosely bound.", "°C": [200, 300, 400], "forward": {"rev-vdW-DF2_zero_point_change_to_the_top_eV": -0.22, "rev-vdW-DF2_prefactor_over_the_top_at_300_°C_per_s": "6.4e+12", "log10_rate_constant_per_s": {"rev-vdW-DF2": [-6.4, -3.0, -0.6], "r²SCAN+rVV10": [-7.9, -4.2, -1.6], "optB88-vdW": [-6.2, -2.8, -0.4], "RPBE": [-6.8, -3.3, -0.8], "range": [1.7, 1.4, 1.2], "range_without_RPBE": [1.7, 1.4, 1.2]}}, "backward": {"rev-vdW-DF2_zero_point_change_to_the_top_eV": -0.01, "rev-vdW-DF2_prefactor_over_the_top_at_300_°C_per_s": "3.9e+12", "log10_rate_constant_per_s": {"rev-vdW-DF2": [12.7, 12.7, 12.7], "r²SCAN+rVV10": [12.8, 12.8, 12.8], "optB88-vdW": [12.7, 12.7, 12.7], "RPBE": [11.9, 12.0, 12.1], "range": [0.9, 0.8, 0.7], "range_without_RPBE": [0.1, 0.1, 0.1]}}}, "in_rev-vdW-DF2": {"apart": {"NH3*": "N to 1 Ti", "I*": "I to 1 Ti", "HI*": "I to 1 Ti", "NH2*": "N to 1 Ti"}, "along_the_path": {"before": {"eV_against_the_top_on_the_structures_mesh": -2.36, "parting_N1–H3_Å": 1.04, "forming_H3–I5_Å": 2.58, "bonded": "N to 1 Ti; I to 1 Ti"}, "top": {"eV_against_the_top_on_the_structures_mesh": 0.0, "parting_N1–H3_Å": 2.9, "forming_H3–I5_Å": 1.64, "bonded": "N to 1 Ti; I to 1 Ti"}, "after": {"eV_against_the_top_on_the_structures_mesh": -0.02, "parting_N1–H3_Å": 3.79, "forming_H3–I5_Å": 1.65, "bonded": "N to 1 Ti; I to 1 Ti"}}, "at_the_top": {"bonds_to_the_slab_Å": {"N1–Ti(s)": [1.97], "I5–Ti(s)": [3.11]}, "own_bonds_Å": {"N1–H2": 1.02, "N1–H4": 1.02, "H3–I5": 1.64}, "bader_charge_e": -0.55, "bader_charges_e": {"N1": -1.18, "H2": 0.33, "H3": -0.06, "H4": 0.32, "I5": 0.04}, "work_function_eV": {"clean": 3.17, "with_it": 3.12}, "d_band_centre_of_the_bonded_atoms_when_clean_eV": 0.8, "largest_move_of_a_slab_atom_Å": 0.32, "wavenumbers_cm-1": "173i 20 52 63 128 183 224 300 375 492 519 1466 2076 3391 3489", "structure_Å": "N1 0.00 0.00 2.14; H2 -0.83 -0.23 2.69; H3 1.06 2.08 3.86; H4 0.83 -0.12 2.72; I5 1.41 3.36 2.89; Ti(s) 0.04 0.08 0.17; Ti(s) 1.70 2.57 -0.11"}}, "notes_on_the_results": {"doubts": ["The minimum just before the top, with the reactants side by side, lies 0.32 eV below them apart, so the barrier from there is that much higher."]}, "run_times": ["a search for a fragment's poses with the learned potential PET-MAD (100 atoms): 111 s on 16 vCPUs (Intel Xeon).", "a search for a step's saddles with the learned potential PET-MAD (101 atoms): 2,655 s on 16 vCPUs (Intel Xeon).", "rev-vdW-DF2 search for a saddle and its ends in our DFT code, with the learned potential PET-MAD choosing the steps, 2 runs (101 atoms): 521 to 744 s each on 16 vCPUs (AMD EPYC, Intel Xeon).", "rev-vdW-DF2 relaxation of a slab in our DFT code (96 atoms): 72 s on 16 vCPUs (Intel Xeon).", "rev-vdW-DF2 single point on a slab in our DFT code, with a search for lower electronic states, 3 runs (96 to 101 atoms): 53 to 615 s each on 16 vCPUs (AMD EPYC, Intel Xeon).", "r²SCAN+rVV10 single point on a slab in our DFT code, with a search for lower electronic states, 2 runs (96 to 101 atoms): 141 to 163 s each on 16 vCPUs (AMD EPYC).", "optB88-vdW single point on a slab in our DFT code, with a search for lower electronic states, 2 runs (96 to 101 atoms): 53 to 80 s each on 16 vCPUs (AMD EPYC, Intel Xeon).", "RPBE single point on a slab in our DFT code, with a search for lower electronic states, 2 runs (96 to 101 atoms): 43 to 125 s each on 16 vCPUs (AMD EPYC, Intel Xeon).", "searches for saddles and their ends with a learned potential, and not DFT (101 atoms): 26 s on one shared H100.", "rev-vdW-DF2 force constants of an adsorbate by finite differences in our DFT code (101 atoms): 1,246 s on 16 vCPUs (Intel Xeon)."]}